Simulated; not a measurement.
{"formula": "MnB2", "space_group": "P6/mmm", "property": "dilute substitutional solute", "of": {"solute": "Cu"}, "method": {"name": "r²SCAN supercell, relaxed in a fixed cell and corrected for its strain", "program": "dft", "known_error": "In pure non-magnetic metals, plain r²SCAN missed 22 measured heats of solution by 0.13 eV on average and up to 0.5, 32 changes of volume by 0.6 Å³ and up to 3.8, with transition metals' the worst, and 18 bindings with a vacancy by 0.07 eV and up to 0.2, and all three heats at saturation were 0.3 to 0.7 eV too high; no compound was checked; no magnet was checked in this functional."}, "notes": ["One atom of Cu took the place of one of Mn or B in an antiferromagnetic supercell of 96 atoms that repeats every 10.0 Å, and the atoms were relaxed in the fixed cell. Each of two unlike sites was calculated.", "The remaining notes are on the crystal's structure and ground state.", "r²SCAN can give a metal moments that are too large, or that the real one lacks, and can choose the wrong order."], "values": {"replaces": "Mn", "heat_of_solution_from_its_element_eV": 1.68, "chemical_potential_of_the_replaced_atom_for_that_heat_from_its_element_eV": -0.86, "heat_of_solution_at_saturation_eV": 1.68, "change_of_volume_Å3_per_solute_atom": 2.1, "solute_moment_μB": 0.2}, "structure": {"cell": {"a": 3.005, "c": 3.02}, "sites": [["Mn", "1a", 0, 0, 0], ["B", "2d", "1/3", "2/3", 0.5]], "relaxed_in": "r²SCAN", "starting_structure": "a measured one from the Crystallography Open Database"}, "ground_state": {"method": "r²SCAN", "program": "dft", "energy_above_hull_meV_per_atom": 3, "magnetic_order": "antiferromagnetic"}, "notes_on_the_results": {"notes": ["Its heat of solution on Mn is 1.68 eV, counted from fcc Cu (space group Fm-3m). That is for the growth of the host that favours the solute most, with a chemical potential, counted from the element at 0 K, of −0.86 eV for Mn, in equilibrium with solid MnB₄ from the Materials Project and solid MnB from the Materials Project. The heat would be 2.20 eV on B, in the growth that favours each. None of the compounds of Cu that were calculated would form first in that growth, so the heat at saturation is the same. The higher the heat at saturation, the less dissolves.", "With the Cu on Mn, relaxing moves the nearest atoms: 12 B by 0.01 Å outwards. The Cu stays on the site, and as nearest neighbours has 12 B at 2.31 Å. By the cell's stress and the host's bulk modulus, each atom of Cu would swell the crystal by 2.1 Å³, or 27% of a mean atom's volume. The Cu has a moment of 0.22 μB. A real solute's may fluctuate or be screened, which this calculation can't show, and its size and heat depend on it. The cell has a net moment of 4.42 μB, along the solute's.", "On B the Cu would change the volume by +7.8 Å³, has next to no moment, and has 3 B at 1.90 Å.", "No site between the atoms was calculated. Each cell was relaxed again after the Cu had been pushed 0.3 Å off its place, so that no symmetry could hold it. That gained no more than 0.02 eV. A lower form may still have been missed. Zero-point motion and the entropy of vibrations are left out."]}, "run_times": {"this_property": ["Choice of a supercell: 2 s on 16 vCPUs (AMD EPYC).", "r²SCAN single point (6 atoms, 3,072 k-points, spin-polarised): 23 s on 16 vCPUs (AMD EPYC).", "r²SCAN single point, 8 runs (spin-polarised): from 23 s (6 atoms, 3,072 k-points) to 5.7 min (96 atoms, 192 k-points) on 16 vCPUs (AMD EPYC), summing to 14 min.", "r²SCAN relaxation in a fixed cell, 6 runs (96 atoms, 3×3×3 k-mesh, spin-polarised): from 40 s (4 steps) to 3.0 min (6 steps) on 16 vCPUs (AMD EPYC), summing to 10 min.", "Together these used 6.6 vCPU-hours.", "Its runs, timed or not, include those on the perfect crystal, but not any shared ones behind its elements' energies and its competing phases."]}}